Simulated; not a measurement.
{"formula": "C4H2Cl2N2", "space_group": "P2_1/c", "property": "Bader charges", "method": {"name": "r²SCAN+rVV10, with Bader's analysis of the density", "program": "our DFT code", "known_error": "In our tests on over 100 crystals, our DFT code's and VASP's mean charges of an element differed by 0.01 e in the median, and by about 0.3 e at most, in perchlorates, where our DFT code's match a calculation with all the electrons."}, "notes": ["Sites are numbered by element in the order of the structure's list, and are given only where an element's atoms differ by 0.05 e or more.", "A Bader charge is not an oxidation state: in a salt it's usually smaller, and in an alloy it also counts how the atoms share the space.", "Our own script averages the atoms' charges, and gives any maximum of the density on a bond between two like atoms of a non-metal or metalloid to those atoms.", "The remaining notes are on the crystal's structure and ground state.", "In a crystal of molecules, the gap in r²SCAN+rVV10 was typically 35 to 45% narrower than by G₀W₀ in our tests."], "values": {"mean_charges_e": {"C": 0.66, "H": 0.14, "N": -1.26, "Cl": -0.2}, "charges_of_unlike_sites_e": {"C1": 0.69, "C2": 0.02, "C3": 0.56, "C4": 1.36}, "mean_basin_volumes_Å3": {"C": 8.7, "H": 5.7, "N": 15.2, "Cl": 29.5}}, "structure": {"cell": {"a": 7.415, "b": 10.594, "c": 6.897, "beta": 90.76}, "sites": [["C", "4e", 0.0429, 0.1463, 0.2502], ["C", "4e", 0.1012, 0.0252, 0.2949], ["C", "4e", 0.2713, 0.0174, 0.3801], ["C", "4e", 0.3016, 0.2276, 0.3621], ["H", "4e", 0.0186, 0.5574, 0.767], ["H", "4e", 0.3295, 0.5722, 0.9242], ["N", "4e", 0.1409, 0.2511, 0.782], ["N", "4e", 0.3742, 0.1192, 0.4141], ["Cl", "4e", 0.1691, 0.6692, 0.3501], ["Cl", "4e", 0.431, 0.139, 0.9062]], "relaxed_in": "r²SCAN+rVV10", "starting_structure": "a measured one from the Crystallography Open Database"}, "ground_state": {"method": "r²SCAN+rVV10", "program": "our DFT code", "energy_above_hull_meV_per_atom": 240, "magnetic_order": "none"}, "notes_on_the_results": {"notes": ["The remaining notes are on the crystal's structure and ground state.", "Its volume ends 7% smaller than in the measured structure from which it began. The calculation leaves out thermal and zero-point expansion."]}, "run_times": {"this_property": ["Our DFT code, r²SCAN+rVV10 single point with Bader charges (40 atoms, 72 k-points): 45 s on 16 vCPUs (Intel Xeon)."]}}